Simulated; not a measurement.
{"formula": "Pb3V2O8", "space_group": "C2", "property": "band gap", "method": {"name": "HSE06, without phonons or spin–orbit coupling, but for the values that name the coupling", "program": "dft"}, "notes": ["The change that spin–orbit coupling makes to the gap is from HSE06 made self-consistent with it.", "Coordinates of k are in the reciprocal axes of the conventional cell."], "values": {"band_gap_eV": 4.08, "gap_type": "direct", "valence_top_at": "zone-boundary point k = (0, 0, 0.5)", "conduction_bottom_at": "zone-boundary point k = (0, 0, 0.5)", "least_direct_gap_eV": 4.08, "band_gap_with_spin_orbit_eV": 3.89, "gap_type_with_spin_orbit": "indirect", "least_direct_gap_with_spin_orbit_eV": 3.94}, "structure": {"cell": {"a": 9.405, "b": 6.298, "c": 7.483, "beta": 116.19}, "sites": [["Pb", "2a", 0, 0, 0], ["Pb", "4c", 0.2244, 0.946, 0.6187], ["V", "4c", 0.0937, 0.5054, 0.7982], ["O", "4c", 0.026, 0.2868, 0.2933], ["O", "4c", 0.0381, 0.7097, 0.2335], ["O", "4c", 0.2045, 0.5603, 0.6733], ["O", "4c", 0.2249, 0.4579, 0.0392]], "relaxed_in": "r²SCAN", "starting_structure": "a calculated one from the Materials Project"}, "ground_state": {"method": "r²SCAN", "program": "dft", "energy_above_hull_meV_per_atom": 0, "band_gap_eV": 3.17, "band_gap_with_spin_orbit_eV": 3.02, "magnetic_order": "none"}, "notes_on_the_results": {"on_the_method": {"known_error": "In our tests on 35 oxides of early transition metals to which it gave over 4 eV, HSE06's gap was always wider than the measured one, mostly an edge of absorption, by 1.0 eV on average."}}, "run_times": {"this_property": ["HSE06 single point with band energies, 2 runs (13 atoms): 18 s (18 k-points, bands at 1 k-point) and 30 s (30 k-points, bands at 5 k-points) on 16 vCPUs (AMD EPYC).", "HSE06+SOC single point with band energies (13 atoms, 18 k-points, bands at 1 k-point): 2.2 min on 16 vCPUs (AMD EPYC).", "Together these used 49 vCPU-minutes."]}}